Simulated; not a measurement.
{"formula": "CuNbO3", "space_group": "C2/m", "property": "effective masses", "method": {"name": "r²SCAN without spin–orbit coupling or phonons, as the bare bands' conductivity masses, averaged over each edge's carriers at 300 K", "program": "The DFT code and BoltzTraP2 26.3.1"}, "notes": ["A carrier's mass is the harmonic mean over directions.", "The distance to the next band is the least at one k-point, among the states within 0.1 eV of the edge.", "Coordinates of k are in the reciprocal axes of the conventional cell.", "The remaining notes are on the crystal's structure and ground state.", "r²SCAN binds monovalent Cu in oxides too weakly against divalent Cu and the metal, by about 0.1 eV for each Cu atom in our test against measurement. So it makes Cu₂O unstable against CuO and Cu, though the real one is stable.", "r²SCAN puts Cu's and Ag's filled d levels too high, so such a compound's gap is typically 0.8 to 1.5 eV too narrow, and can close."], "caution": "Some of these results are doubtful; see the notes after them.", "structure": {"cell": {"a": 9.544, "b": 8.55, "c": 6.745, "beta": 90.47}, "sites": [["Cu", "4g", 0, 0.1536, 0], ["Cu", "4i", 0.2185, 0, 0.2057], ["Nb", "4h", 0, 0.2014, 0.5], ["Nb", "4i", 0.252, 0, 0.7297], ["O", "4i", 0.1287, 0, 0.4435], ["O", "4i", 0.3161, 0, 0.9803], ["O", "8j", 0.0956, 0.1635, 0.761], ["O", "8j", 0.131, 0.3381, 0.3913]], "relaxed_in": "r²SCAN", "starting_structure": "a measured one from the Crystallography Open Database"}, "values": {"electron_mass_mₑ": 3.7, "electron_masses_by_direction_mₑ": {"along b": 1.5, "at 33° from a": 8.0, "at 33° from the normal to the ab plane": 50}, "electron_density_of_states_mass_mₑ": 8.2, "effective_density_of_conduction_states_at_300_K_per_cm3": 5.9e+20, "conduction_bottom_at": "near k = (0, 0.58, 0)", "distance_to_the_next_conduction_band_eV": 0.42, "hole_mass_mₑ": 16, "hole_masses_by_direction_mₑ": {"at 31° from the normal to the ab plane": 10, "along b": 20, "at 31° from a": 23}, "hole_density_of_states_mass_mₑ": 17, "effective_density_of_valence_states_at_300_K_per_cm3": 1.8e+21, "valence_top_at": "Γ", "distance_to_the_next_valence_band_eV": 0.0}, "ground_state": {"method": "r²SCAN", "program": "dft", "energy_above_hull_meV_per_atom": 32, "magnetic_order": "none"}, "notes_on_the_results": {"notes": ["The gap of these bands, 1.23 eV, is well under HSE06's with spin–orbit coupling, 2.20, so their edges may be other states than the real ones, or have other shapes."], "on_the_method": {"known_error": "We have no test on bands as narrow as its electrons' and holes', whose masses depend strongly on the functional, and whose real carriers often hop as small polarons."}}, "run_times": {"this_property": ["r²SCAN single point with band energies, 5 runs (20 atoms, 36 k-points): from 15 s (bands at 60 k-points) to 30 s (bands at 320 k-points) on 16 vCPUs, summing to 1.9 min.", "r²SCAN single point with band energies (20 atoms, 36 k-points, bands at 1 k-point): 9 s on 4 vCPUs (AMD EPYC).", "BoltzTraP2, band interpolation and Boltzmann transport (20 atoms, 4 bands, 578 irreducible k-points): 5 s on 4 vCPUs (AMD EPYC).", "Together these used 32 vCPU-minutes."]}}